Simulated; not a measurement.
{"formula": "SrLu2O4", "space_group": "Cmcm", "property": "phonon spectrum", "method": {"name": "harmonic phonons by finite displacements in r²SCAN", "program": "The DFT code for the forces and phonopy 4.13 for the interpolation, with our own scripts for the force constants and sums", "known_error": "In our tests of r²SCAN on insulators without moments, the highest optical frequency at Γ, without any longitudinal shift, was typically 1.3% from the measured one (91 crystals) and the entropy at 298 K 1.2% (62), with nine in ten within about 6 and 4%, but one soft polar mode was 30% too low."}, "notes": ["The force constants are from frozen waves at 6 distinct wavevectors, on a superlattice that is at least 6 Å across.", "The LO–TO splitting is from Born charges and ε∞ found by perturbation theory with r²SCAN.", "The optical frequencies at Γ are without the shift of the longitudinal modes.", "On a superlattice under 10 Å across the displacements may be off by 5% or more, since it has few of the long waves on which they rest.", "The sums over the modes are given whether or not the crystal survives to each temperature, and leave out anharmonicity and thermal expansion.", "An instability between the calculated wavevectors could be missed, as could a weak one to a uniform strain.", "The Debye temperature is that of a Debye spectrum with the same mean frequency, and can lie far from the usual one, which rests on the sound waves.", "The dispersion's lines are in the reciprocal axes of the conventional cell, and run from Γ up to the wave that doubles the primitive cell. A point with * is interpolated, which is least sure for the lowest branches, and can make a real mode imaginary. At ζ = 0 the longitudinal modes have their shift for that direction. On a superlattice under 10 Å across, a low mode with * can be off by half or more, as one was in our test of HfVGe.", "Wavevectors q are in the reciprocal axes of the conventional cell. After ≡ comes the shortest equivalent one.", "The remaining notes are on the crystal's structure and ground state.", "The gap in r²SCAN is typically 20 to 30% too narrow, by our tests."], "caution": "The crystal's structure or ground state is in some doubt; see the notes after the results.", "values": {"has_imaginary_modes": false, "highest_frequency_cm-1": 627, "optical_frequencies_at_gamma_cm-1": [45, 63, 81, 82, 100, 101, 119, 124, 125, 138, 151, 164, 173, 190, 227, 246, 247, 256, 263, 287, 300, 300, 315, 335, 363, 379, 381, 386, 395, 397, 406, 421, 425, 457, 492, 493, 548, 580, 621], "highest_longitudinal_frequency_at_gamma_cm-1": 627, "frequencies_at_zone_boundary_cm-1": {"q = (0, 0, 1/2)": [32, 32, 45, 45, 75, 75, 81, 81, 100, 100, 129, 129, 151, 151, 165, 165, 213, 213, 250, 250, 259, 259, 295, 295, 314, 314, 377, 377, 380, 380, 396, 396, 413, 413, 426, 426, 492, 492, 542, 542, 624, 624], "q = (1, 0, 0) ≡ (0, 1, 0)": [54, 56, 74, 78, 82, 83, 84, 85, 96, 101, 104, 106, 149, 151, 160, 177, 186, 203, 256, 268, 276, 285, 297, 307, 321, 330, 340, 345, 345, 360, 403, 406, 406, 415, 435, 444, 501, 515, 548, 555, 595, 597], "q = (1, 0, 1/2) ≡ (0, 1, 1/2)": [55, 55, 73, 73, 80, 80, 84, 84, 101, 101, 102, 102, 153, 153, 175, 175, 189, 189, 258, 258, 279, 279, 303, 303, 326, 326, 342, 342, 355, 355, 405, 405, 420, 420, 431, 431, 509, 509, 546, 546, 600, 600], "q = (1/2, 1/2, 1/2)": [83, 83, 103, 103, 110, 110, 128, 128, 132, 132, 152, 152, 178, 178, 197, 197, 223, 223, 251, 251, 323, 323, 347, 347, 356, 356, 366, 366, 382, 382, 392, 392, 410, 410, 421, 421, 453, 453, 518, 518, 569, 569], "q = (1/2, 1/2, 0)": [83, 90, 92, 101, 108, 119, 122, 128, 129, 139, 148, 155, 174, 180, 193, 205, 211, 232, 241, 259, 316, 326, 341, 342, 354, 357, 365, 378, 379, 387, 389, 396, 401, 417, 419, 427, 445, 455, 510, 544, 544, 578]}, "dispersion_cm-1": {"(ζ, 0, 0)": {"ζ = 0": [0, 0, 0, 45, 63, 81, 82, 101, 102, 119, 124, 125, 138, 151, 164, 173, 190, 227, 247, 256, 263, 287, 299, 300, 315, 335, 363, 371, 379, 386, 395, 397, 406, 421, 425, 457, 492, 493, 548, 556, 580, 621], "ζ = 1/2*": [75, 86, 96, 111, 114, 116, 121, 122, 135, 139, 146, 156, 171, 174, 200, 205, 215, 228, 242, 259, 328, 332, 335, 342, 351, 358, 364, 368, 381, 389, 389, 392, 400, 417, 419, 424, 448, 454, 514, 543, 544, 579], "ζ = 1": [54, 56, 74, 78, 82, 83, 84, 85, 96, 101, 104, 106, 149, 151, 160, 177, 186, 203, 256, 268, 276, 285, 297, 307, 321, 330, 340, 345, 345, 360, 403, 406, 406, 415, 435, 444, 501, 515, 548, 555, 595, 597]}, "(0, ζ, 0)": {"ζ = 0": [0, 0, 0, 45, 63, 81, 82, 100, 101, 119, 125, 125, 138, 151, 164, 176, 190, 227, 246, 247, 256, 282, 287, 300, 315, 335, 363, 379, 381, 386, 395, 397, 405, 421, 425, 457, 490, 493, 546, 558, 580, 621], "ζ = 1/2*": [41, 49, 50, 74, 75, 78, 82, 83, 101, 102, 107, 122, 130, 160, 162, 184, 186, 213, 259, 265, 273, 277, 287, 301, 322, 330, 342, 362, 365, 370, 398, 400, 403, 418, 433, 452, 496, 507, 548, 556, 585, 611], "ζ = 1": [54, 56, 74, 78, 82, 83, 84, 85, 96, 101, 104, 106, 149, 151, 160, 177, 186, 203, 256, 268, 276, 285, 297, 307, 321, 330, 340, 345, 345, 360, 403, 406, 406, 415, 435, 444, 501, 515, 548, 555, 595, 597]}, "(0, 0, ζ)": {"ζ = 0": [0, 0, 0, 45, 67, 81, 82, 100, 101, 119, 124, 125, 151, 153, 164, 173, 190, 227, 246, 253, 256, 263, 287, 300, 300, 335, 363, 379, 381, 386, 395, 397, 406, 421, 423, 425, 492, 493, 535, 548, 621, 627], "ζ = 1/4*": [17, 24, 39, 42, 61, 81, 82, 100, 101, 105, 122, 131, 151, 153, 165, 166, 200, 223, 247, 254, 255, 262, 290, 299, 304, 327, 368, 379, 380, 383, 395, 397, 408, 419, 423, 427, 492, 493, 537, 546, 622, 626], "ζ = 1/2": [32, 32, 45, 45, 75, 75, 81, 81, 100, 100, 129, 129, 151, 151, 165, 165, 213, 213, 250, 250, 259, 259, 295, 295, 314, 314, 377, 377, 380, 380, 396, 396, 413, 413, 426, 426, 492, 492, 542, 542, 624, 624]}}, "density_of_states": {"bin_width_cm-1": 40, "percent_of_modes": [0, 5, 14, 11, 9, 3, 5, 4, 13, 10, 10, 4, 4, 4, 3, 1]}, "mean_frequency_cm-1": 284, "mean_frequency_by_element_cm-1": {"Sr": 149, "Lu": 138, "O": 391}, "debye_temperature_of_the_mean_frequency_K": 545, "widest_gap_cm-1": 8, "branch_groups": [{"branches": 18, "range_cm-1": [0, 232], "kinetic_energy_percent": {"Lu": 63, "Sr": 31}}, {"branches": 24, "range_cm-1": [240, 627], "kinetic_energy_percent": {"O": 96}}], "zero_point_energy_meV_per_atom": 52.9, "vibrational_free_energy_meV_per_atom": {"50 K": 53, "100 K": 50, "200 K": 38, "298 K": 18, "600 K": -84, "1000 K": -276}, "vibrational_entropy_J_per_K_mol_atoms": {"50 K": 1.9, "100 K": 6.7, "200 K": 16.2, "298 K": 23.9, "600 K": 39.6, "1000 K": 52.0}, "isochoric_heat_capacity_J_per_K_mol_atoms": {"50 K": 4.2, "100 K": 9.9, "200 K": 17.4, "298 K": 20.8, "600 K": 23.8, "1000 K": 24.5}, "isochoric_specific_heat_at_298_K_J_per_g_K": 0.291, "mean_on_site_force_constant_N_per_m": {"Sr": 136, "Lu": 247, "O": 154}, "rms_displacement_along_one_axis_at_298_K_Å": {"Sr": 0.078, "Lu": 0.065, "O": 0.077}, "rms_displacement_along_one_axis_at_0_K_Å": {"Sr": 0.039, "Lu": 0.029, "O": 0.055}, "rms_displacement_by_axis_at_298_K_Å": {"Sr": {"a": 0.068, "b": 0.078, "c": 0.088}, "Lu": {"a": 0.064, "b": 0.065, "c": 0.065}, "O": {"a": 0.074, "b": 0.078, "c": 0.078}}}, "structure": {"cell": {"a": 3.295, "b": 10.907, "c": 10.968}, "sites": [["Sr", "4c", 0, 0.113, 0.25], ["Lu", "8f", 0, 0.3667, 0.0721], ["O", "4a", 0, 0, 0], ["O", "4c", 0, 0.4487, 0.25], ["O", "8f", 0, 0.2639, 0.6077]], "relaxed_in": "r²SCAN", "starting_structure": "a calculated one from the Materials Project"}, "ground_state": {"method": "r²SCAN", "program": "dft", "energy_above_hull_meV_per_atom": 33, "magnetic_order": "none"}, "notes_on_the_results": {"notes": ["The zone's boundary is listed only where a wave doubles the cell. The softest mode there has 80% of its kinetic energy on Lu and 10% on Sr, and moves the atoms mostly along a. Lu moves furthest.", "The remaining notes are on the crystal's structure and ground state.", "The crystal lies 33 meV per atom above another structure of this formula, one from the Materials Project in space group Pnma."]}, "run_times": {"this_property": ["r²SCAN single point, 17 runs (14 atoms, 96 k-points): 24 to 46 s each on 4 vCPUs (AMD EPYC), summing to 11 min.", "r²SCAN single point, 46 runs (28 atoms, 48 k-points): 15 to 45 s each on 16 vCPUs (AMD EPYC), summing to 19 min.", "r²SCAN DFPT permittivity and Born charges with their ground state (14 atoms, 81 k-points, further k-points of its own for the field's response): 20 s on 16 vCPUs (AMD EPYC).", "phonopy, phonon spectrum and thermal properties from given force constants (14 atoms): 3 s on 4 vCPUs (AMD EPYC).", "phonopy, phonon density of states from given force constants (14 atoms): 2 s on 4 vCPUs (AMD EPYC).", "phonopy, phonon dispersion from given force constants (14 atoms): 1 s on 4 vCPUs (AMD EPYC).", "Together these used 5.8 vCPU-hours."]}}